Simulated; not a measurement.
{"formula": "CuMoC2O4NH5", "space_group": "P-1", "property": "relaxed structure and formation energy", "method": {"name": "r²SCAN", "program": "dft", "known_error": "On compounds other than oxides and halides in our tests, it missed measured formation enthalpies by 0.06 eV per atom and volumes by 1.6% on average. Its competing phases and elements may have used one too. Put on one zero, their energies agreed within 0.13 meV per atom in nine of ten, but about one magnetic run in fifty ended in another state."}, "notes": ["The hull is built from a list of measured and predicted phases of these elements, in the same method. Most of those were relaxed by a learned potential and then loosely by DFT, which in a few left the potential's cell as it was.", "In our tests the cohesive energies of 22 transition metals missed by 0.4 eV per atom on average, and a compound carries its elements' errors in proportion.", "The formation energy leaves out zero-point energy, which matters with so much hydrogen, and in our tests those of compounds rich in N–H bonds lay 0.06 to 0.19 eV per atom below their measured enthalpies.", "An organic compound can lie far above the hull and still keep, since its bonds change only over high barriers.", "A label such as H1 counts that element's sites, in the structure's order.", "r²SCAN binds monovalent Cu in oxides too weakly against divalent Cu and the metal, by about 0.1 eV for each Cu atom in our test against measurement. So it makes Cu₂O unstable against CuO and Cu, though the real one is stable.", "Its gap is called direct or indirect in the zone of the magnetic cell, which is twice as large as the crystal's primitive cell and folds its bands.", "r²SCAN can choose the wrong magnetic order, or give one to a crystal that really has none."], "caution": "Some of these results are doubtful; see the notes after them.", "structure": {"cell": {"a": 5.589, "b": 6.809, "c": 9.21, "alpha": 100.68, "beta": 101.72, "gamma": 111.66}, "sites": [["N", "2i", 0.0539, 0.0123, 0.1629], ["H", "2i", 0.1103, 0.8849, 0.1636], ["H", "2i", 0.1968, 0.3165, 0.1155], ["H", "2i", 0.2772, 0.9334, 0.9318], ["H", "2i", 0.3603, 0.1943, 0.8979], ["H", "2i", 0.4477, 0.2281, 0.1833], ["Cu", "2i", 0.0642, 0.118, 0.3813], ["Mo", "2i", 0.1999, 0.6632, 0.3896], ["C", "2i", 0.2237, 0.0732, 0.9402], ["C", "2i", 0.2444, 0.1739, 0.1071], ["O", "2i", -0.0041, 0.6267, 0.6444], ["O", "2i", 0.0032, 0.8269, 0.4168], ["O", "2i", 0.2786, 0.6978, 0.2215], ["O", "2i", 0.5002, 0.761, 0.5374]], "relaxed_in": "r²SCAN", "before_relaxation": {"source": "a measured one from the Crystallography Open Database", "space_group": "P-1", "cell": {"a": 5.568, "b": 6.829, "c": 9.246, "alpha": 100.72, "beta": 101.52, "gamma": 112.5}, "sites": [["N", "2i", 0.0519, 0.0118, 0.1631], ["H", "2i", 0.0988, 0.8974, 0.1573], ["H", "2i", 0.2067, 0.3043, 0.1146], ["H", "2i", 0.2856, 0.9623, 0.9382], ["H", "2i", 0.3489, 0.1931, 0.9085], ["H", "2i", 0.43, 0.2265, 0.1729], ["Cu", "2i", 0.0587, 0.1157, 0.3806], ["Mo", "2i", 0.1979, 0.6617, 0.3892], ["C", "2i", 0.2265, 0.0792, 0.9427], ["C", "2i", 0.2459, 0.1767, 0.1075], ["O", "2i", 0.0026, 0.6297, 0.6458], ["O", "2i", 0.0052, 0.8255, 0.4174], ["O", "2i", 0.2812, 0.6991, 0.2242], ["O", "2i", 0.4979, 0.7583, 0.5351]]}}, "values": {"formation_energy_eV_per_atom": -0.811, "energy_above_hull_meV_per_atom": 150, "cohesive_energy_eV_per_atom": 4.57, "band_gap_eV": 1.58, "gap_is_direct": false, "least_direct_gap_eV": 1.61, "density_g_per_cm3": 2.9, "volume_Å3_per_atom": 10.92, "magnetic_order": "antiferromagnetic", "kind_of_order_is_decided_in_this_method": true, "net_moment_μB_per_formula_unit": 0.0, "dimensions_of_bonding": 3, "is_polar": false, "nearest_neighbours_Å": {"N–H": 1.03, "H–C": 1.09, "Mo–O": 1.73, "Cu–O": 1.93}, "neighbours": {"N": "1 H at 1.03 Å, 2 C at 1.48 Å (C–N–C 111°) and 1 Cu at 1.99 Å", "H1": "1 N at 1.03 Å, facing 1 O at 1.93 Å (N–H···O 164°)", "H2, H3, H4 and H5": "1 C at 1.09 Å", "Cu": "4 O at 1.93 to 2.17 Å and 1 N at 1.99 Å [CuO₄N square pyramid]", "Mo": "4 O at 1.73 to 1.85 Å [MoO₄ tetrahedron, angles 104 to 113°]", "C1 and C2": "2 H at 1.09 Å (108° apart), 1 N at 1.48 Å and 1 C at 1.52 Å (N–C–C 111 to 112°)", "O1": "1 Mo at 1.80 Å and 1 Cu at 1.93 Å (Mo–O–Cu 138°)", "O2": "1 Mo at 1.85 Å and 2 Cu at 1.97 and 1.98 Å", "O3": "1 Mo at 1.73 Å", "O4": "1 Mo at 1.74 Å and 1 Cu at 2.17 Å (Mo–O–Cu 151°)"}, "shortest_distances_of_other_pairs_Å": {"Cu–Cu": 2.99, "Cu–Mo": 3.25, "Mo–Mo": 3.73}, "lowest_mixture_of_other_formulas": [{"formula": "(NH4)2MoO4", "space_group": "P2_1/c", "share_of_atoms": 0.357, "formation_energy_eV_per_atom": -1.013, "structure_is_from": "the Materials Project"}, {"formula": "NH4HCO3", "space_group": "Pccn", "share_of_atoms": 0.238, "formation_energy_eV_per_atom": -0.936, "structure_is_from": "the Materials Project"}, {"formula": "MoO2", "space_group": "P2_1/c", "share_of_atoms": 0.143, "formation_energy_eV_per_atom": -2.11, "structure_is_from": "the Materials Project"}, {"formula": "C", "share_of_atoms": 0.119}, {"formula": "H2O", "space_group": "Cmc2_1", "share_of_atoms": 0.071, "formation_energy_eV_per_atom": -1.045, "structure_is_from": "the Materials Project"}, {"formula": "Cu", "share_of_atoms": 0.071}], "energy_above_that_mixture_meV_per_atom": 150}, "measured": ["Measured at 297 K: a = 5.568 Å, b = 6.829 Å, c = 9.246 Å, α = 100.72°, β = 101.52° and γ = 112.50° (Xu et al., Journal of Materials Chemistry, 1999; COD 7213044). The relaxed volume is 0.3% larger. In the measured cell, the relaxed fractional coordinates put every atom but H within 0.04 Å of its measured place, and every H within 0.18 Å. A measured place of H is often rough, above all where it was found with X-rays, which hardly see H and put it too near the atom that it is bonded to."], "notes_on_the_results": {"notes": ["DFT reaches this structure both by itself and after a learned potential has taken the relaxation's first steps. No distortion of lower symmetry was looked for, except any that an order of spins or orbitals brings, so the crystal may be unstable against one.", "Through its 1 N and 4 O, Cu shares an edge with 1 Cu, and corners with 4 Mo. Through its 4 O, Mo shares corners with 4 Cu. That count leaves out C.", "The formation energy is relative to N₂ molecules, H₂ molecules, fcc Cu, bcc Mo, graphite and O₂ molecules.", "No other structure of this formula was found to lie lower.", "Without a U, the gap in r²SCAN of a compound with moments on an open d shell can be several times too narrow."]}, "run_times": {"relaxation_and_ground_state": ["The learned potential PET-MAD, first guess at the structure, which DFT may not use (28 atoms): 15 s on 4 vCPUs (Intel Xeon).", "r²SCAN single point, 26 runs (spin-polarised): from 6 s (28 atoms, 24 k-points, light settings) to 41 s (56 atoms, 72 k-points) on 16 vCPUs (AMD EPYC), summing to 5.3 min.", "r²SCAN single point (28 atoms, 24 k-points, light settings): 12 s on 4 vCPUs (AMD EPYC).", "r²SCAN relaxation, 3 runs (spin-polarised): from 15 s (28 atoms, 24 k-points, 7 steps) to 51 s (28 atoms, 72 k-points, 10 steps) on 16 vCPUs (AMD EPYC), summing to 95 s.", "r²SCAN single point with band energies, 2 runs (56 atoms, 72 k-points, spin-polarised): 67 s (bands at 30 k-points) and 68 s (bands at 76 k-points) on 16 vCPUs (AMD EPYC).", "Together these used 2.5 vCPU-hours."]}}